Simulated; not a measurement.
{"formula": "Sr2InBiP", "space_group": "P2_1/m", "property": "Bader charges", "method": {"name": "r²SCAN+rVV10, with Bader's analysis of the density", "program": "our DFT code", "known_error": "In our tests on over 100 crystals, our DFT code's and VASP's mean charges of an element differed by 0.01 e in the median, and by about 0.3 e at most, in perchlorates, where our DFT code's match a calculation with all the electrons."}, "notes": ["A Bader charge is not an oxidation state: in a salt it's usually smaller, and in an alloy it also counts how the atoms share the space.", "Our own script averages the atoms' charges, and gives any maximum of the density on a bond between two like atoms of a non-metal or metalloid to those atoms.", "Electrons between the atoms, as in an electride, count as an atom's unless the density has a maximum there.", "The values leave out spin–orbit coupling."], "values": {"mean_charges_e": {"Sr": 1.42, "In": 0.03, "Bi": -1.17, "P": -1.7}, "mean_basin_volumes_Å3": {"Sr": 21.8, "In": 31.7, "Bi": 53.7, "P": 37.9}}, "structure": {"cell": {"a": 7.984, "b": 4.477, "c": 9.778, "beta": 107.17}, "sites": [["Sr", "2e", 0.1958, 0.25, 0.4654], ["Sr", "2e", 0.207, 0.25, 0.8904], ["In", "2e", 0.4967, 0.25, 0.3001], ["Bi", "2e", 0.7413, 0.25, 0.8237], ["P", "2e", 0.8165, 0.25, 0.3198]], "relaxed_in": "r²SCAN+rVV10", "starting_structure": "a calculated one from the Alexandria database"}, "ground_state": {"method": "r²SCAN+rVV10", "program": "our DFT code", "energy_above_hull_meV_per_atom": 110, "magnetic_order": "none"}, "run_times": {"this_property": ["Our DFT code, r²SCAN+rVV10 single point with Bader charges (10 atoms, 280 k-points): 19 s on 16 vCPUs (AMD EPYC)."]}}